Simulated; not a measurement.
{"formula": "Pd5Pt6Sb", "space_group": "Immm", "property": "orbital make-up of the electronic states", "method": {"name": "r²SCAN, with Löwdin's projections of the states", "program": "our DFT code", "known_error": "In our tests on 61 crystals, our DFT code and VASP agreed within 0.05 eV on a centre and 1 point on a share nine times in ten, but another choice of orbitals often changes a share by 10 to 60% of itself, and typically moves a centre by 0.1 eV, or by 0.3 for an early metal's d and 0.7 for a metal's p."}, "notes": ["Our DFT code projects the states on free atoms' orbitals, made orthogonal by Löwdin's method, and our own script averages over energy, so counts and shares are approximate.", "A shell's centre is the mean energy of the middle 80% of its filled states, over all its element's atoms, and its marks are the means around their 10% and 90% points. Its count includes its share of the bonds, so a formally empty shell has one too.", "Energies are from the Fermi level, and states are counted down to −12 eV, or −17 for Sb 5s and Sb 5p. A shell may have gaps between its marks, so its centre is a mean and needn't be a level. Weight in a distant band can pull a mark far out, and the centre too.", "Densities of states are of both spins, and are converged to about 5%, except beside narrow peaks and in dips. Those at the Fermi level are averaged over about 0.1 eV, so beside a steep edge they take in its tail.", "The rest of the states lies in shells that aren't named, such as most elements' outer s, or in no orbital, as between the atoms. Most metals' empty p shells aren't projected on, so their neighbours' counts and shares take in part of that weight.", "These states are calculated without spin–orbit coupling, which would split Pt 5d and Sb 5p."], "values": {"filled_shells": {"Pd 4d": {"electrons_per_atom": 9.3, "centre_eV": -2.76, "lower_mark_eV": -5.2, "upper_mark_eV": -0.6}, "Pt 5d": {"electrons_per_atom": 9.0, "centre_eV": -3.1, "lower_mark_eV": -5.5, "upper_mark_eV": -0.6}, "Sb 5s": {"electrons_per_atom": 1.5, "centre_eV": -10.66, "lower_mark_eV": -12.0, "upper_mark_eV": -2.8}, "Sb 5p": {"electrons_per_atom": 3.0, "centre_eV": -5.54, "lower_mark_eV": -7.4, "upper_mark_eV": -1.9}}, "states_at_the_fermi_level_per_eV_per_atom": 1.21, "mean_states_per_eV_per_atom_in_ranges_from_the_fermi_level": {"−1.5 to 0 eV": 1.42, "−0.3 to 0 eV": 1.53, "0 to 0.3 eV": 0.84, "0 to 1.5 eV": 0.46}, "shares_at_the_fermi_level_percent": {"Pt 5d": 52, "Pd 4d": 40, "Sb 5p": 1, "Sb 5s": 1, "the rest": 5}, "states_at_the_fermi_level_per_eV_per_atom_of_its_element": {"Pd 4d": 1.14, "Pt 5d": 1.26, "Sb 5s": 0.19, "Sb 5p": 0.19}}, "structure": {"cell": {"a": 3.982, "b": 7.982, "c": 11.681}, "sites": [["Pd", "2a", 0, 0, 0], ["Pd", "4i", 0, 0, 0.3339], ["Pd", "4j", 0.5, 0, 0.1668], ["Pt", "4h", 0, 0.2546, 0.5], ["Pt", "8l", 0, 0.2498, 0.1674], ["Sb", "2d", 0.5, 0, 0.5]], "relaxed_in": "r²SCAN", "starting_structure": "a calculated one from the Alexandria database"}, "ground_state": {"method": "r²SCAN", "program": "our DFT code", "energy_above_hull_meV_per_atom": 41, "magnetic_order": "none"}, "notes_on_the_results": {"notes": ["Within 1.5 eV of the Fermi level the density of states, per eV and atom and averaged over about 0.1 eV, is highest (1.67) at −0.25 eV. Within 1.5 eV of the Fermi level it is lowest (0.26) at +1.05 eV."]}, "run_times": {"this_property": ["Our DFT code, r²SCAN single point with density of states (12 atoms, 10×10×10 k-mesh, 18×18×18 k-mesh for the density of states): 2.7 min on 16 vCPUs (Intel Xeon)."]}}